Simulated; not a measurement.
{"formula": "Mg2IrGe", "space_group": "P6_3/mmc", "property": "relaxed structure and formation energy", "method": {"name": "r²SCAN", "program": "our DFT code", "known_error": "On alloys and other crystals with few anions or none in our tests, it missed measured formation enthalpies by 0.05 eV per atom and volumes by 1.5% on average. Its competing phases and elements may have used one too. Put on one zero, their energies agreed within 0.13 meV per atom in nine of ten, but about one magnetic run in fifty ended in another state."}, "notes": ["A learned potential took the relaxation's first steps, and DFT finished it. No distortion of lower symmetry was looked for, except any that an order of spins or orbitals brings, so the crystal may be unstable against one.", "The values with spin–orbit coupling rest on a further run, with no atom moved. All the others leave it out. In our tests on six compounds, our DFT code and VASP differed by 0.01 eV per atom on average in the coupling's effect on the formation energy.", "The hull is built from a list of measured and predicted phases of these elements, in the same method. Most of those were relaxed by a learned potential and then loosely by DFT, which in a few left the potential's cell as it was.", "In our tests the cohesive energies of 22 transition metals missed by 0.4 eV per atom on average, and a compound carries its elements' errors in proportion.", "The states at the Fermi level are averaged over about 0.1 eV.", "The formation energy is relative to hcp Mg, fcc Ir and diamond Ge.", "Our list of phases has no other structure of this formula, so none was compared."], "values": {"formation_energy_eV_per_atom": -0.527, "energy_above_hull_meV_per_atom": 0, "cohesive_energy_eV_per_atom": 4.13, "band_gap_eV": 0.0, "states_at_fermi_level_per_eV_per_atom": 0.26, "unenhanced_sommerfeld_coefficient_mJ_per_K2_per_mol_of_atoms": 0.61, "density_g_per_cm3": 7.54, "volume_Å3_per_atom": 17.26, "magnetic_order": "none", "formation_energy_with_spin_orbit_eV_per_atom": -0.516, "band_gap_with_spin_orbit_eV": 0.0, "states_at_fermi_level_with_spin_orbit_per_eV_per_atom": 0.28, "dimensions_of_bonding": 3, "is_polar": false, "nearest_neighbours_Å": {"Ir–Ge": 2.47, "Mg–Mg": 2.85}, "neighbours": {"Mg": "4 Mg (3 at 2.85 and 1 at 2.94 Å), 4 Ir (3 at 2.87 and 1 at 2.90 Å) and 3 Ge at 2.87 Å", "Ir": "3 Ge at 2.47 Å and 8 Mg (6 at 2.87 and 2 at 2.90 Å)", "Ge": "3 Ir at 2.47 Å and 6 Mg at 2.87 Å"}, "lowest_mixture_of_other_formulas": [{"formula": "MgIrGe", "space_group": "Pnma", "share_of_atoms": 0.562, "formation_energy_eV_per_atom": -0.531, "structure_is_from": "OQMD"}, {"formula": "Mg3Ir", "space_group": "P6_3cm", "share_of_atoms": 0.25, "formation_energy_eV_per_atom": -0.35, "structure_is_from": "the Materials Project"}, {"formula": "Mg2Ge", "space_group": "Fm-3m", "share_of_atoms": 0.188, "formation_energy_eV_per_atom": -0.351, "structure_is_from": "the Materials Project"}], "energy_above_that_mixture_meV_per_atom": -76}, "structure": {"cell": {"a": 4.27, "c": 8.745}, "sites": [["Mg", "4f", "1/3", "2/3", 0.5821], ["Ir", "2c", "1/3", "2/3", 0.25], ["Ge", "2b", 0, 0, 0.25]], "relaxed_in": "r²SCAN", "before_relaxation": {"source": "a calculated one from the Open Quantum Materials Database", "space_group": "P6_3/mmc", "cell": {"a": 4.305, "c": 8.753}, "sites": [["Mg", "4f", "1/3", "2/3", 0.581], ["Ir", "2c", "1/3", "2/3", 0.25], ["Ge", "2b", 0, 0, 0.25]]}}, "notes_on_the_results": {"notes": ["The relaxed crystal is itself among the listed phases, one from OQMD.", "No moments survive from a start with parallel spins."]}, "run_times": {"relaxation_and_ground_state": ["The learned potential PET-MAD, first guess at the structure, which DFT may not use (8 atoms): 13 s on 4 vCPUs (Intel Xeon).", "Our DFT code, r²SCAN single point, 4 runs (8 atoms): from 8 s (256 k-points, light settings) to 12 s (256 k-points, spin-polarised, light settings) on 4 vCPUs (AMD EPYC), summing to 41 s.", "Our DFT code, r²SCAN relaxation (8 atoms, 405 k-points, 6 steps): 17 s on 4 vCPUs (AMD EPYC).", "Our DFT code, r²SCAN relaxation (8 atoms, 864 k-points, 4 steps): 9 s on 16 vCPUs (AMD EPYC).", "Our DFT code, r²SCAN single point with band energies (8 atoms, 405 k-points, bands at 147 k-points): 17 s on 4 vCPUs (AMD EPYC).", "Our DFT code, r²SCAN single point with density of states (8 atoms, 196 k-points, 1,568-point k-mesh for the density of states): 17 s on 4 vCPUs (AMD EPYC).", "Our DFT code, r²SCAN+SOC single point with density of states (8 atoms, 196 k-points, 1,568-point k-mesh for the density of states): 15 s on 16 vCPUs (AMD EPYC).", "Together these used 13 vCPU-minutes."]}}